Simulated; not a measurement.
{"formula": "CsIO3", "space_group": "R3m", "property": "relaxed structure and ground state", "method": {"name": "r²SCAN+D4", "program": "dft", "in_general": "The crystal is relaxed with density functional theory in a plane-wave PAW code, using r²SCAN+D4, with spin. That is r²SCAN, a meta-GGA functional, with the D4 correction for dispersion forces. DFT starts from a learned potential's guess (PET-MAD or PET-OMat) where that lies near the starting structure, and from the starting structure too where the guess goes far. A few collinear magnetic orders are tried wherever a moment survives, and the relaxation keeps the starting symmetry unless such an order lowers it. All this is at 0 K, for perfectly ordered crystals, without zero-point energy, spin–orbit coupling or a Hubbard U. D4 adds an attraction between pairs of atoms, whose strength goes by their elements, their numbers of neighbours and their estimated charges, and a term for triples. For many elements the pairs' strength can change abruptly with the number of neighbours, which put steps of up to 40 meV per atom in the energies of their measured crystals as we scaled the cells. Such steps turned up with Be, Na, Mg, K, Ca, Cr, Mn, Fe, Co, Ni, Rb, Sr, Tc, Ru, Pd, In, Sn, Cs, Ba, Eu, Re, Os, Tl and Pb, though seldom with some of them. Smaller ones, of up to about 7 meV per atom, also turned up with some of the other elements, most often Mo and W."}, "notes": ["The dispersion term of r²SCAN+D4 can change abruptly with an atom's number of neighbours. As we scaled measured crystals' cells, this put steps of up to 5 meV per atom in the energies of some with Cs. We didn't check this crystal or its elements' references for such a step. One could make its cell and energy wrong."], "values": {"volume_Å3_per_atom": 20.22, "density_g_per_cm3": 5.06, "formation_energy_eV_per_atom": -1.055, "band_gap_eV": 3.44, "least_direct_gap_eV": 3.44, "magnetic_order": "none"}, "structure": {"cell": {"a": 6.596, "c": 8.048}, "sites": [["Cs", "3a", 0, 0, 0], ["I", "3a", 0, 0, 0.4822], ["O", "9b", 0.1405, 0.8595, 0.3771]], "relaxed_in": "r²SCAN+D4", "starting_structure": "a calculated one from the Open Quantum Materials Database", "before_relaxation": {"space_group": "R3m", "cell": {"a": 6.53, "c": 8.004}, "sites": [["Cs", "3a", 0, 0, 0], ["I", "3a", 0, 0, 0.4803], ["O", "9b", 0.1435, 0.8565, 0.373]]}}, "notes_on_the_results": {"notes": ["Relaxed CsIO₃: space group R3m, 5 atoms in the primitive cell, 20.22 Å³ per atom, 5.06 g/cm³", "Neighbours: Cs has 12 O (3 at 3.21, 6 at 3.33 and 3 at 3.43 Å) [CsO₁₂ cuboctahedron]. I has 3 O at 1.81 Å [IO₃ trigonal pyramid]. O has 1 I at 1.81 Å and 4 Cs (1 at 3.21, 2 at 3.33 and 1 at 3.43 Å).", "Formation energy: −1.055 eV per atom, from bcc Cs (space group Im-3m), solid I₂ (space group Cmce) and O₂ molecules.", "Magnetism: no moments survive from a start with parallel spins.", "Band gap (r²SCAN+D4): 3.44 eV, direct, at the zone-boundary point k = (0, 1, 0.5). Here k is in the reciprocal axes of the conventional cell."]}, "run_times": {"this_calculation": ["r²SCAN+D4 single point, 2 runs (5 atoms): 5 s (108 k-points, spin-polarised) and 14 s (500 k-points) on 4 vCPUs (AMD EPYC).", "r²SCAN+D4 relaxation (5 atoms, 108 k-points, 6 steps): 11 s on 4 vCPUs (AMD EPYC).", "r²SCAN+D4 single point with band energies, 2 runs (5 atoms, 108 k-points): 7 s (bands at 17 k-points) and 9 s (bands at 69 k-points) on 4 vCPUs.", "Together these used 3.1 vCPU-minutes."]}}